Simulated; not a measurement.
{"formula": "Ba2Bi3", "space_group": "Immm", "property": "barrier to an atom's migration", "of": {"atom": "Bi", "mechanism": "interstitial", "path": "the easiest that leads in all three directions"}, "method": {"name": "r²SCAN+rVV10 in a supercell, on paths from nudged elastic bands in the learned potential PET-MAD", "program": "The DFT code, with UPET 0.3.1 and ASE 3.30 for the paths", "known_error": ""}, "notes": ["The barrier is the least energy, above the lowest form of one isolated interstitial, at which the hops that were found join into one network in three directions. The energy to make the interstitial, its binding to other defects, and zero-point motion are left out.", "The supercell has 60 atoms and repeats every 12.9 Å, with the crystal's lattice held. The interstitial is neutral, since the crystal is a metal.", "The potential's own figures and the hops' lengths come from structures that the learned potential PET-MAD relaxed and DFT didn't. The potential was trained on r²SCAN.", "The limiting hop is that of DFT's path, and needn't be the one that sets the potential's own barrier.", "An element's sites are numbered in the order in which the structure lists them.", "The search follows a limited number of forms and hops, and can miss a lower path.", "Fixed settings of the search for hops, unless a run says otherwise: BFGS relaxes the defect's forms to 0.015 eV/Å or for 150 steps, whichever comes first. Each hop is first relaxed halfway along, in up to 5 of the roomiest ways past the atoms in between. Only hops that may bear on a barrier, and a few more, get a band, by one of those ways. Another way gets one only if its middle lies below that band's top, so a lower way can be missed. A band starts with 5 to 9 images between its ends, and has springs of 1 eV/Å² and the improved tangent. FIRE moves it to 0.3 eV/Å or for 25 steps, and then, with its top image climbing and looser limits for the others, to 0.04 eV/Å or for 80 steps. A band that passes a resting place is split there. A top image that hasn't settled is then moved on its own, by BFGS. A hop is given up if its ends relax to other places, if over 0.12 eV/Å is left on its top image, or if an atom jumps over 2.2 Å between images. In a larger cell BFGS relaxes each form and saddle to 0.01 eV/Å or for 110 steps, with a saddle kept from moving along its unstable mode, or along its band if none is found. It counts as lost there if its fastest atom's distance to one of its 4 nearest neighbours changes by over 0.3 Å. Any band still running 120 minutes into the search is stopped, and so is any relaxation at 180 minutes.", "Fixed settings of the denser bands in PET-MAD: up to 12 hops that still have no saddle, and may decide the easiest path or the barrier that was asked for, get such bands from two starts, and keep the lower. Those have 7 to 35 images between their ends, whatever number the run has set, and springs of 5 eV/Å². FIRE moves them whole for up to 250 steps, and only then do their top images climb, by BFGS. They are given up 220 minutes into the search, and in this potential the search's other two limits on time are 180 minutes longer than usual.", "Fixed settings of DFT's correction of a hop: it takes up to 10 quasi-Newton steps, which start from the potential's force constants and move no atom over 0.2 Å. They end once the next is predicted to change the energy by under 0.02 eV, or 0.06 after the last that is allowed, and that change is added. A saddle whose first forces reach 0.15 eV/Å (rms) is also tested by a step off it, if any step is left.", "The values leave out spin–orbit coupling."], "caution": "Some of these results are doubtful; see the notes after them.", "values": {"barrier_in_all_three_directions_eV": 0.68, "hops_calculated_in_DFT": [{"between": "form A and form C", "atoms_move_by_Å": [2.71, 1.48, 0.98], "saddle_above_the_lowest_form_eV": 0.68}, {"between": "form B and form C", "atoms_move_by_Å": [2.72, 1.51], "saddle_above_the_lowest_form_eV": 0.69}, {"between": "form A and form C", "atoms_move_by_Å": [2.74, 1.54, 0.98], "saddle_above_the_lowest_form_eV": 0.69}], "energy_above_the_lowest_form_eV": {"form B": 0.0, "form A": 0.0, "form C": 0.54}, "neighbours_of_the_atom_that_moves_farthest": {"at_the_limiting_saddle": "2 Bi at 2.95 to 3.13 Å and 2 Ba at 3.21 to 3.26 Å", "nearest_other_atom_there": "Bi at 3.47 Å"}, "by_the_learned_potential_alone": {"barrier_in_all_three_directions_without_size_correction_eV": 0.87, "energies_along_the_limiting_hop_without_size_correction_eV": [0.0, 0.17, 0.37, 0.7, 0.9, 0.78, 0.66], "limiting_hop_bows_by_Å": 0.4}}, "structure": {"cell": {"a": 4.79, "b": 7.908, "c": 10.165}, "sites": [["Ba", "4i", 0, 0, 0.2766], ["Bi", "2b", 0, 0.5, 0.5], ["Bi", "4g", 0, 0.2955, 0]], "relaxed_in": "r²SCAN+rVV10", "starting_structure": "a measured one from the Crystallography Open Database"}, "ground_state": {"method": "r²SCAN+rVV10", "program": "dft", "energy_above_hull_meV_per_atom": 0, "magnetic_order": "none"}, "notes_on_the_results": {"notes": ["As the potential relaxes it in this supercell, without DFT, the interstitial can rest in several forms. Form A is spread out, with 3 Bi atoms off their sites in place of 2, whose sites span 3.35 Å. Form B, which is as low, is a pair of Bi atoms 3.02 Å apart, in place of one on a site of Bi1. Form C, which is 0.66 eV higher, is at (0.25, 0.25, 0.25), with 4 Bi at 3.13 to 3.42 Å and 2 Ba at 3.22 Å.", "The path also needs 2 other kinds of hop, with lower saddles, which this calculation left to the potential.", "The barrier isn't corrected for the strain between the defect and its periodic copies, which is often worth 0.1 eV. The potential's correction, from a cell of 240 atoms (21.4 Å), wasn't applied, since the potential misses r²SCAN+rVV10's energy for a form or saddle here by over 0.2 eV.", "On the potential's interstitial and saddle, r²SCAN+rVV10 found forces of 0.06 eV/Å (rms). Relaxing them in r²SCAN+rVV10 moved atoms by up to 0.07 Å. That took 1 step for the interstitial and 1 step for the saddle.", "Of 28 candidate hops, the potential has a finished band for 20. The search dropped 1 of the 28 beforehand, for lying over about 5 eV halfway or for sliding to another resting place. With no correction for the cell's size, it has the limiting hop's top at 0.90 eV. The lowest hops that this calculation left to the potential are one from form B to form A, in which 5 atoms move together, by 2.27, 2.24, 1.54, 1.51 and 0.98 Å, with its top at 0.07 eV; one from form A to form A, in which 5 atoms move together, by 2.21, 1.54, 1.48, 1.37 and 0.98 Å, at 0.07 eV; one from form A to form A, in which 4 atoms move together, by 1.48, 1.48, 1.31 and 1.31 Å, at 0.08 eV. Those with no finished band include one from form A to form A, in which 2 atoms move, by 0.98 and 0.98 Å, whose roughly relaxed middle lies at 0.15 eV.", "The easiest path, which crosses the crystal along a, takes 0.05 eV, by a calculation that rests partly on structures which only the potential relaxed.", "In the supercell the potential has 0.07 eV for the saddle that limits its own easiest path, and on the same structures, with no atom moved, a second potential, PET-OMat, has 0.18 eV.", "The remaining notes are on the crystal's structure and ground state.", "Learned potentials relaxed some other structures of this formula and put them higher, and DFT didn't calculate them, so one may still be lower."]}, "run_times": {"this_property": ["The learned potential PET-MAD, relaxations and nudged elastic bands for an interstitial's hops, then single points of the smaller cell in PET-OMat (61 atoms, at least 20 paths, minima and saddles relaxed again with 241 atoms): 36 min on 16 vCPUs (AMD EPYC).", "The learned potential PET-MAD, finite-difference Hessian to precondition DFT's steps, 6 runs (61 atoms): 35 to 61 s each on 4 vCPUs (AMD EPYC), summing to 4.5 min.", "r²SCAN+rVV10 single point, 12 runs (61 atoms, 36 k-points): 91 s to 3.1 min each on 16 vCPUs (AMD EPYC), summing to 29 min.", "Together these used 18 vCPU-hours."]}}